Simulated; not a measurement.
{"formula": "MgGaAl", "space_group": "F-43m", "property": "optical response and colour of a metal", "method": {"name": "r²SCAN", "program": "dft", "known_error": "In our tests on 21 metals, its reflectance near 633 nm missed the measured one by 4 percentage points in the median, but by 19 to 28 in copper, TiN and AuAl₂, and in an earlier test by 38 in VN."}, "notes": ["The spectrum is that of independent particles, without local fields or spin–orbit coupling. The free electrons' damping isn't calculated, but taken as 0.1 eV. The transitions between bands are smeared by 0.1 eV, and their lifetimes, which would smooth peaks and dips, are left out.", "A reflectance is a flat surface's at normal incidence, and the colour is that of its mirror reflection in daylight. They and ε are means over polarisations. The film is free-standing and has that mean ε, and the sunlight is AM1.5G. The sphere is far smaller than the wavelength, and a value for a range is a mean over photon energy.", "The lowest plasmon is taken as the first energy at which ε₁ rises through zero with an ε₂ under 2, or under 5 if that zero is sharp. The strongest peak of energy loss can lie far higher."], "caution": "The crystal's structure or ground state is in some doubt; see the notes after the results.", "values": {"unscreened_plasma_energy_of_free_electrons_eV": 3.74, "lowest_plasmon_eV": 0.91, "interband_onset_eV": null, "width_of_clear_window_above_plasmon_eV": 0.0, "reflectance_percent": {"450 nm": 76, "550 nm": 61, "633 nm": 56, "650 nm": 56}, "permittivity_at_633_nm": {"ε1": 34, "ε2": 26}, "interband_ε2": {"0.5 eV": 20, "0.75 eV": 7.4, "1 eV": 1.3, "1.25 eV": 0.38, "1.5 eV": 1.9, "2 eV": 27, "3 eV": 32, "5 eV": 3.7}, "colour_CIELAB": {"L*": 83, "a*": -2, "b*": -11, "C*": 12}, "sunlight_absorbed_by_an_opaque_piece_percent": 44, "daylight_through_a_10_nm_film_percent": 8, "absorption_of_a_small_sphere_in_water_um2_per_um3": {"400 to 700 nm": 4.0, "700 to 1350 nm": 1.4}, "mean_interband_ε2_from_800_to_2500_nm": 4.8}, "structure": {"cell": {"a": 6.192}, "sites": [["Mg", "4a", 0, 0, 0], ["Ga", "4c", 0.25, 0.25, 0.25], ["Al", "4b", 0.5, 0.5, 0.5]], "relaxed_in": "r²SCAN", "starting_structure": "a calculated one from the Alexandria database"}, "ground_state": {"method": "r²SCAN", "program": "dft", "energy_above_hull_meV_per_atom": 15, "magnetic_order": "none"}, "notes_on_the_results": {"notes": ["With the transitions between bands, the lowest plasmon lies at 0.91 eV, where the mean ε₁ rises through zero and ε₂, with the free electrons' part, is 4.5. With such a loss a zero counts only if its width is under a fifth of its energy, and this one's width is 0.14 eV, which depends on the assumed damping.", "Up to 8 eV, the mean ε₂ of the transitions between bands has a local peak of 85 at 2.5 eV. It is already over 1 at 0.3 eV, the lowest energy that is looked at, so no onset is given. But it falls under 1 higher up. Counting only energies below 5 eV, it stays there longest from 1.05 eV, and that stretch ends at 1.45 eV. It is over 1 at the plasmon, so no clear window, in which it would stay under 1, opens there.", "Between 0.5 and 5 eV, a small sphere of it in water absorbs with its most prominent peak at 0.88 eV, where its cross-section for each volume is 16 μm² per μm³ and ε is −1.8 + 5.3i. By 5 eV that cross-section has risen further, to 57. The sphere's plasmon needs ε₁ near −3.5 and a small ε₂.", "The remaining notes are on the crystal's structure and ground state.", "The crystal lies 15 meV per atom above another structure of this formula, one from Alexandria in space group Pnma."]}, "run_times": {"this_property": ["r²SCAN single point with independent-particle optics (3 atoms, 1,024 k-points, 32 bands, k·p interpolation between the k-points): 18 s on 4 vCPUs (Intel Xeon)."]}}